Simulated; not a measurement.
{"formula": "NiZn2Al", "space_group": "P6_3/mmc", "property": "plasma frequency and Fermi velocity", "method": {"name": "r²SCAN", "program": "The DFT code and BoltzTraP2 26.3.1", "known_error": "In our tests on 28 metals, its plasma frequencies missed the measured ones by 13% in the median and were mostly too high, most of all in the magnets Fe and FeSn, at 1.7 and 2.6 times the measured."}, "notes": ["BoltzTraP2 interpolated the bands from 2496 irreducible k-points. The sums over the Fermi surface are at 300 K, without spin–orbit coupling. The plasma frequency is Drude's, unscreened. All electrons are taken to have one mean free path λ, which isn't calculated. Correlations that make electrons heavier are left out."], "structure": {"cell": {"a": 4.076, "c": 7.554}, "sites": [["Ni", "2c", "1/3", "2/3", 0.25], ["Zn", "4f", "1/3", "2/3", 0.5769], ["Al", "2b", 0, 0, 0.25]], "relaxed_in": "r²SCAN", "starting_structure": "a calculated one from the Alexandria database"}, "values": {"plasma_frequency_eV": 6.53, "rms_fermi_velocity_1e5_m_per_s": 9.82, "resistivity_times_mean_free_path_1e-16_ohm_m2": 11.6, "lowest_plasma_frequency_eV": 5.62, "highest_plasma_frequency_eV": 6.95, "resistivity_times_mean_free_path_along_best_axis_1e-16_ohm_m2": 10.6, "resistivity_times_mean_free_path_along_worst_axis_1e-16_ohm_m2": 14.3}, "ground_state": {"method": "r²SCAN", "program": "dft", "energy_above_hull_meV_per_atom": 82, "magnetic_order": "none"}, "notes_on_the_results": {"notes": ["The plasma frequency is 6.95 eV in the ab plane and 5.62 along c, with a root mean square of 6.53. On their own k-mesh, these sums have 0.23 states per eV and atom at the Fermi level.", "The resistivity times λ is 10.6 × 10⁻¹⁶ Ω m² in the ab plane and 14.3 along c, with a harmonic mean of 11.6."]}, "run_times": {"this_property": ["r²SCAN single point with band energies, 2 runs (8 atoms, 600 k-points): 12 s (bands at 76 k-points) and 15 s (bands at 150 k-points) on 4 vCPUs (AMD EPYC).", "r²SCAN single point with band energies, 8 runs (8 atoms, 600 k-points): from 6 s (bands at 392 k-points) to 14 s (bands at 1,248 k-points) on 16 vCPUs (AMD EPYC), summing to 79 s.", "BoltzTraP2, band interpolation and Boltzmann transport, 5 runs (8 atoms, 6 bands): from 13 s (76 irreducible k-points) to 76 s (2,496 irreducible k-points) on 4 vCPUs (AMD EPYC), summing to 2.4 min.", "Together these used 32 vCPU-minutes."]}}